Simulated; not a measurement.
{"material": "Pmn2₁ TaIrTe₄(001) on I4/mmm WSi₂(001)", "family": "joints between two conductors", "design": {"substrate": "WSi2", "film": "TaIrTe4", "fit": 1}, "method": "One abrupt interface between two stoichiometric slabs in vacuum, at 0 K, with the film strained to the substrate. Indices are on the axes of each space group's standard setting. Each crystal was relaxed beforehand in r²SCAN+rVV10 in VASP. The learned potential PET-MAD ranked its faces and endings, and with D3 chose the arrangement, and but for magnetic metals and some other magnets set the film's thinning and inner displacements and each slab's far face, which DFT holds as they are. r²SCAN+rVV10 in our DFT code (PAW, 480 eV, dipole correction) relaxed up to 6 Å on each side of the interface, and the same atoms of each slab alone, for up to three pairs of endings. The values are those of the pair with the highest work of separation less the cost of its two cuts, which is the potential's less what the bare slabs gain in DFT.", "check_against_measurements": {"summary": "The works were compared with published values for 30 pairs. The 6 pairs of solid elements, whose values rest on estimated surface energies, were 0.27 J/m² off (root mean square), but the 24 of a metal on a carbide, nitride or boride, mostly measured as liquid drops and then raised by 28% (the median by which the solid metals' calculated surface energies exceed their liquids' measured surface tensions), were 1.3 J/m² too high on average, and their differences hardly beat predicting none (1.15 against 1.26 J/m²). The work functions of 41 faces, nearly all of elements, were 0.31 eV off, and 0.11 eV too low on average. Works between other compounds, and the distance, are unchecked. About a fifth of the library was added after this comparison: most of its magnets, ordered alloys and semimetals, every crystal of over 24 atoms, and those with Pr, Nd or a noble gas.", "properties": {"work of separation": {"bar": "missed, with an error in a change of 1.18 J/m², against a bar of 0.45 and 1.44 for predicting no change", "least_change_taken_as_resolved": "1.45 J/m²"}, "contact potential": {"bar": "missed, with an error in a change of 0.41 eV, against a bar of 0.30 and 0.82 for predicting no change", "least_change_taken_as_resolved": "0.45 eV"}}}, "warnings": ["Nothing tests how far the two crystals would react in time, or whether this interface could be grown. Other faces, endings or oxygen contents can give very different values."], "caution": "Some of these results are doubtful; see the notes after them.", "substrate": {"formula": "WSi2", "space_group": "I4/mmm", "lattice_lengths_A": [3.204, 3.204, 7.795], "face": "(001)", "cells_in_the_ending": 1, "outer_planes_before_relaxing": "Si, W at 1.3 Å, Si at 2.6 Å", "on_the_relaxed_bare_face": "each element's outermost atom lies at a depth of 0.0 Å for Si and 1.2 Å for W", "bare_work_function_eV": 4.63}, "film": {"formula": "TaIrTe4", "space_group": "Pmn2_1", "lattice_lengths_A": [3.817, 12.539, 13.399], "face": "(001)", "cells_in_the_ending": 1, "outer_planes_before_relaxing": "Te₂, Te₂ at 0.6 Å, Ta₂Ir₂ at 2.0 Å", "on_the_relaxed_bare_face": "each element's outermost atom lies at a depth of 0.0 Å for Te, 1.9 Å for Ta and 2.0 Å for Ir", "note": "The lattice lengths are the unstrained crystal's, and the bare levels the strained film's.", "bare_work_function_eV": 4.51}, "fit": "3 cells of TaIrTe₄(001) on 14 of WSi₂(001), with [100] along [3-20], in 143.7 Å² and 198 atoms; the film is strained by +2.6% and −2.4% in the plane and +0.1% along its normal", "values": {"work_of_separation_J_per_m2": 0.78, "shortest_distance_across_A": 2.63, "contact_potential_eV": -0.12}, "standard_errors": {}, "definitions": {"work_of_separation_J_per_m2": "The energy to part the interface into two relaxed slabs, with the film still strained.", "shortest_distance_across_A": "The shortest distance between an atom of the substrate and one of the film.", "contact_potential_eV": "The film's work function less the substrate's, on the bare faces that join."}, "search": ["the learned potential PET-MAD, with D3's dispersion, relaxed 32 placings, and has a work of separation of 0.87 J/m² for this one", "WSi₂ ends, before relaxing and in one cell of its face, in Si, W at 1.3 Å, Si at 2.6 Å", "TaIrTe₄ ends, before relaxing and in one cell of its face, in Te₂, Te₂ at 0.6 Å, Ta₂Ir₂ at 2.0 Å"], "other_endings": [], "bonding": "shortest distance across 2.63 Å (Te–Si, the film's atom first); contacts within 1.17 times their covalent radii and 0.7 Å of both atoms' shortest: Te–Si 5.6 per nm² at 2.63–2.86 Å", "structure": {"cell_A": [[-9.611, 6.407, 0.0], [-3.204, -12.814, 0.0], [0.0, 0.0, 38.4]], "symbols": "Si W Si Si W Si Si W Si Si W Si Si W Si Si W Si Si W Si Si W Si Si W Si Si W Si Si W Si Si W Si Si W Si Si W Si Si W Si Si W Si Si W Si Si W Si Si W Si Si W Si Si W Si Si W Si Si W Si Si W Si Si W Si Si W Si Si W Si Si W Si Si W Si Si W Si Si W Si Si W Si Si W Si Si W Si Si W Si Si W Si Si W Si Si W Si Si W Si Si W Si Si W Si Si W Si Te Te Te Te Ta Ir Ir Ta Te Te Te Te Te Te Te Te Ta Ir Ir Ta Te Te Te Te Te Te Te Te Ta Ir Ir Ta Te Te Te Te Te Te Te Te Ta Ir Ir Ta Te Te Te Te Te Te Te Te Ta Ir Ir Ta Te Te Te Te Te Te Te Te Ta Ir Ir Ta Te Te Te Te", "substrate_atoms": 126, "positions_from_the_learned_potential_A": [[-8.0, -4.81, 7.6], [-9.61, -6.41, 8.87], [-8.01, -4.81, 10.12], [-9.61, -6.41, 11.43], [-8.01, -4.81, 12.72], [-9.61, -6.4, 14.01], [-8.0, -4.8, 15.32], [-9.61, -6.4, 16.57], [-8.01, -4.8, 17.85], [-8.0, -1.6, 7.6], [-9.61, -3.2, 8.87], [-8.01, -1.6, 10.12], [-9.61, -3.2, 11.43], [-8.01, -1.6, 12.72], [-9.61, -3.21, 14.01], [-8.01, -1.6, 15.29], [-9.61, -3.2, 16.57], [-8.0, -1.56, 17.8], [-8.0, 1.6, 7.6], [-9.61, -0.0, 8.87], [-8.01, 1.6, 10.12], [-9.61, -0.0, 11.43], [-8.01, 1.6, 12.72], [-9.61, 0.01, 14.01], [-8.01, 1.6, 15.31], [-9.61, 0.0, 16.57], [-8.0, 1.59, 17.87], [-8.0, 4.8, 7.6], [-9.61, 3.2, 8.87], [-8.01, 4.8, 10.12], [-9.61, 3.2, 11.43], [-8.01, 4.81, 12.72], [-9.61, 3.2, 14.01], [-8.01, 4.8, 15.28], [-9.61, 3.2, 16.59], [-8.0, 4.81, 17.78], [-4.8, -8.01, 7.6], [-6.4, -9.61, 8.87], [-4.8, -8.01, 10.12], [-6.41, -9.61, 11.43], [-4.81, -8.01, 12.72], [-6.41, -9.61, 14.0], [-4.8, -8.01, 15.3], [-6.4, -9.61, 16.54], [-4.81, -8.02, 17.87], [-4.8, -4.81, 7.6], [-6.4, -6.41, 8.87], [-4.8, -4.81, 10.12], [-6.41, -6.41, 11.43], [-4.81, -4.81, 12.72], [-6.41, -6.41, 14.01], [-4.81, -4.8, 15.28], [-6.41, -6.42, 16.58], [-4.8, -4.81, 17.76], [-4.8, -1.6, 7.6], [-6.4, -3.2, 8.87], [-4.8, -1.6, 10.12], [-6.41, -3.2, 11.43], [-4.81, -1.6, 12.72], [-6.41, -3.2, 14.01], [-4.8, -1.6, 15.32], [-6.41, -3.2, 16.58], [-4.81, -1.57, 17.87], [-4.8, 1.6, 7.6], [-6.4, -0.0, 8.87], [-4.8, 1.6, 10.12], [-6.41, -0.0, 11.43], [-4.81, 1.6, 12.72], [-6.4, 0.0, 14.01], [-4.8, 1.6, 15.3], [-6.41, 0.01, 16.57], [-4.82, 1.59, 17.83], [-8.0, -8.01, 7.6], [-6.4, 3.2, 8.87], [-8.01, -8.01, 10.12], [-6.41, 3.2, 11.43], [-8.01, -8.01, 12.72], [-6.4, 3.2, 14.0], [-8.01, -8.01, 15.3], [-6.41, 3.2, 16.56], [-8.01, -8.03, 17.82], [-11.21, -1.6, 7.6], [-3.2, -9.61, 8.87], [-11.21, -1.6, 10.12], [-3.2, -9.61, 11.43], [-11.21, -1.6, 12.72], [-3.2, -9.61, 14.01], [-11.21, -1.6, 15.29], [-3.2, -9.6, 16.58], [-11.21, -1.6, 17.79], [-1.6, -4.81, 7.6], [-3.2, -6.41, 8.87], [-1.6, -4.81, 10.12], [-3.2, -6.41, 11.43], [-1.6, -4.81, 12.72], [-3.2, -6.41, 14.0], [-1.6, -4.8, 15.32], [-3.21, -6.41, 16.56], [-1.62, -4.82, 17.85], [-1.6, -1.6, 7.6], [-3.2, -3.2, 8.87], [-1.6, -1.6, 10.12], [-3.2, -3.2, 11.43], [-1.6, -1.6, 12.72], [-3.2, -3.2, 14.01], [-1.59, -1.6, 15.32], [-3.21, -3.2, 16.57], [-1.6, -1.61, 17.85], [-4.8, -11.21, 7.6], [-3.2, -0.0, 8.87], [-4.8, -11.21, 10.12], [-3.2, -0.0, 11.43], [-4.81, -11.21, 12.72], [-3.2, -0.0, 14.01], [-4.8, -11.21, 15.28], [-3.2, 0.0, 16.58], [-4.79, -11.19, 17.77], [-11.21, -4.81, 7.6], [-12.81, -6.41, 8.87], [-11.21, -4.81, 10.12], [-9.61, 6.41, 11.43], [-11.21, -4.81, 12.72], [-12.81, -6.41, 14.01], [-11.21, -4.81, 15.31], [-12.81, -6.41, 16.56], [-11.22, -4.8, 17.87], [-9.73, -5.26, 30.8], [-9.82, 2.07, 30.78], [-0.15, -0.49, 30.35], [-3.38, -5.86, 30.21], [-11.67, -4.69, 28.92], [-2.15, -3.81, 28.96], [-8.85, -3.67, 28.81], [-8.94, 3.62, 28.82], [-10.83, 0.5, 27.6], [-10.86, -6.99, 27.41], [-10.78, -3.12, 26.98], [-1.29, -2.23, 26.95], [-2.63, -4.58, 24.14], [-12.17, -5.42, 24.08], [-8.99, 3.52, 23.6], [-8.99, -3.96, 23.53], [-10.31, 1.35, 22.24], [-10.23, -5.98, 22.25], [-3.49, -6.16, 22.11], [-0.29, -0.59, 22.17], [-11.18, -3.95, 20.84], [-1.54, -2.76, 20.72], [-11.19, -0.25, 20.29], [-7.92, 5.08, 20.42], [-6.52, -7.39, 30.8], [-6.61, -0.06, 30.78], [-6.56, 3.78, 30.35], [-9.79, -1.59, 30.21], [-8.46, -6.83, 28.92], [-8.56, 0.46, 28.96], [-5.65, -5.81, 28.81], [-5.74, 1.49, 28.82], [-7.62, -1.63, 27.6], [-7.65, -9.13, 27.41], [-7.58, -5.26, 26.98], [-7.69, 2.04, 26.95], [-9.08, -0.28, 24.1], [-8.96, -7.59, 24.08], [-5.85, 1.27, 23.71], [-5.76, -6.12, 23.55], [-7.1, -0.9, 22.26], [-7.03, -8.13, 22.28], [-9.91, -1.88, 22.1], [-6.48, 3.5, 22.17], [-7.97, -6.03, 20.89], [-7.9, 1.42, 20.71], [-8.01, -2.48, 20.32], [-7.87, -9.7, 20.16], [-3.32, -9.53, 30.8], [-3.41, -2.2, 30.78], [-3.35, 1.65, 30.35], [-6.59, -3.72, 30.21], [-5.26, -8.96, 28.92], [-5.36, -1.68, 28.96], [-2.45, -7.94, 28.81], [-2.53, -0.65, 28.82], [-4.42, -3.77, 27.6], [-4.45, -11.26, 27.41], [-4.37, -7.39, 26.98], [-4.49, -0.1, 26.95], [-5.85, -2.45, 24.17], [-5.74, -9.73, 24.07], [-2.65, -0.73, 23.66], [-2.56, -8.25, 23.5], [-3.87, -2.94, 22.3], [-3.83, -10.26, 22.21], [-6.7, -4.05, 22.18], [-3.56, 1.57, 22.15], [-4.77, -8.16, 20.87], [-4.75, -0.73, 20.7], [-4.78, -4.55, 20.4], [-1.59, 0.95, 20.32]], "relaxed_positions_A": [[-8.0, -4.81, 7.6], [-9.61, -6.41, 8.87], [-8.01, -4.81, 10.12], [-9.61, -6.41, 11.43], [-8.01, -4.81, 12.72], [-9.6, -6.4, 14.04], [-8.0, -4.8, 15.35], [-9.62, -6.39, 16.59], [-8.04, -4.8, 17.93], [-8.0, -1.6, 7.6], [-9.61, -3.2, 8.87], [-8.01, -1.6, 10.12], [-9.61, -3.2, 11.43], [-8.01, -1.6, 12.72], [-9.61, -3.21, 14.03], [-8.01, -1.6, 15.31], [-9.62, -3.18, 16.59], [-8.0, -1.58, 17.83], [-8.0, 1.6, 7.6], [-9.61, -0.0, 8.87], [-8.01, 1.6, 10.12], [-9.61, -0.0, 11.43], [-8.01, 1.6, 12.72], [-9.61, 0.01, 14.03], [-8.01, 1.6, 15.32], [-9.6, 0.02, 16.6], [-7.95, 1.57, 17.94], [-8.0, 4.8, 7.6], [-9.61, 3.2, 8.87], [-8.01, 4.8, 10.12], [-9.61, 3.2, 11.43], [-8.01, 4.81, 12.72], [-9.62, 3.2, 14.03], [-8.01, 4.79, 15.29], [-9.6, 3.18, 16.59], [-8.03, 4.78, 17.78], [-4.8, -8.01, 7.6], [-6.4, -9.61, 8.87], [-4.8, -8.01, 10.12], [-6.41, -9.61, 11.43], [-4.81, -8.01, 12.72], [-6.41, -9.61, 14.03], [-4.81, -8.02, 15.32], [-6.38, -9.64, 16.56], [-4.8, -8.02, 17.91], [-4.8, -4.81, 7.6], [-6.4, -6.41, 8.87], [-4.8, -4.81, 10.12], [-6.41, -6.41, 11.43], [-4.81, -4.81, 12.72], [-6.41, -6.41, 14.04], [-4.8, -4.8, 15.3], [-6.38, -6.43, 16.61], [-4.76, -4.83, 17.78], [-4.8, -1.6, 7.6], [-6.4, -3.2, 8.87], [-4.8, -1.6, 10.12], [-6.41, -3.2, 11.43], [-4.81, -1.6, 12.72], [-6.41, -3.2, 14.03], [-4.8, -1.59, 15.33], [-6.37, -3.19, 16.63], [-4.81, -1.5, 17.94], [-4.8, 1.6, 7.6], [-6.4, -0.0, 8.87], [-4.8, 1.6, 10.12], [-6.41, -0.0, 11.43], [-4.81, 1.6, 12.72], [-6.41, 0.0, 14.02], [-4.8, 1.6, 15.32], [-6.42, -0.0, 16.59], [-4.88, 1.6, 17.88], [-8.0, -8.01, 7.6], [-6.4, 3.2, 8.87], [-8.01, -8.01, 10.12], [-6.41, 3.2, 11.43], [-8.01, -8.01, 12.72], [-6.4, 3.2, 14.02], [-8.01, -8.01, 15.33], [-6.42, 3.2, 16.61], [-7.98, -8.05, 17.86], [-11.21, -1.6, 7.6], [-3.2, -9.61, 8.87], [-11.21, -1.6, 10.12], [-3.2, -9.61, 11.43], [-11.21, -1.6, 12.72], [-3.2, -9.61, 14.03], [-11.21, -1.6, 15.31], [-3.21, -9.62, 16.62], [-11.25, -1.59, 17.84], [-1.6, -4.81, 7.6], [-3.2, -6.41, 8.87], [-1.6, -4.81, 10.12], [-3.2, -6.41, 11.43], [-1.6, -4.81, 12.72], [-3.2, -6.41, 14.02], [-1.61, -4.8, 15.34], [-3.21, -6.41, 16.58], [-1.66, -4.82, 17.93], [-1.6, -1.6, 7.6], [-3.2, -3.2, 8.87], [-1.6, -1.6, 10.12], [-3.2, -3.2, 11.43], [-1.6, -1.6, 12.72], [-3.2, -3.2, 14.03], [-1.6, -1.6, 15.34], [-3.21, -3.18, 16.6], [-1.61, -1.58, 17.94], [-4.8, -11.21, 7.6], [-3.2, -0.0, 8.87], [-4.8, -11.21, 10.12], [-3.2, -0.0, 11.43], [-4.81, -11.21, 12.72], [-3.2, -0.0, 14.03], [-4.78, -11.21, 15.29], [-3.21, 0.03, 16.6], [-4.74, -11.23, 17.8], [-11.21, -4.81, 7.6], [-12.81, -6.41, 8.87], [-11.21, -4.81, 10.12], [-9.61, 6.41, 11.43], [-11.21, -4.81, 12.72], [-12.81, -6.41, 14.02], [-11.2, -4.81, 15.34], [-12.8, -6.43, 16.58], [-11.21, -4.81, 17.94], [-9.42, -5.33, 30.86], [-9.51, 2.0, 30.84], [0.16, -0.56, 30.41], [-3.08, -5.93, 30.27], [-11.36, -4.76, 28.98], [-1.85, -3.89, 29.02], [-8.55, -3.74, 28.87], [-8.64, 3.55, 28.88], [-10.52, 0.43, 27.65], [-10.55, -7.06, 27.47], [-10.48, -3.19, 27.04], [-0.98, -2.31, 27.0], [-2.36, -4.64, 24.21], [-11.86, -5.49, 24.11], [-8.68, 3.43, 23.68], [-8.68, -3.99, 23.55], [-9.99, 1.23, 22.36], [-9.91, -6.03, 22.32], [-3.19, -6.2, 22.17], [0.13, -0.73, 22.2], [-10.88, -3.99, 20.87], [-1.21, -2.88, 20.76], [-10.86, -0.24, 20.34], [-7.55, 5.15, 20.34], [-6.22, -7.46, 30.86], [-6.31, -0.13, 30.84], [-6.25, 3.71, 30.41], [-9.48, -1.66, 30.27], [-8.16, -6.9, 28.98], [-8.25, 0.39, 29.02], [-5.35, -5.88, 28.87], [-5.43, 1.42, 28.88], [-7.32, -1.7, 27.65], [-7.35, -9.2, 27.47], [-7.27, -5.33, 27.04], [-7.39, 1.97, 27.0], [-8.76, -0.38, 24.2], [-8.64, -7.64, 24.12], [-5.55, 1.25, 23.63], [-5.46, -6.19, 23.58], [-6.82, -0.98, 22.3], [-6.73, -8.19, 22.31], [-9.6, -1.89, 22.16], [-6.24, 3.57, 22.16], [-7.65, -6.08, 20.9], [-7.62, 1.4, 20.76], [-7.73, -2.5, 20.33], [-7.59, -9.81, 20.22], [-3.01, -9.6, 30.86], [-3.1, -2.27, 30.84], [-3.05, 1.57, 30.41], [-6.28, -3.79, 30.27], [-4.96, -9.04, 28.98], [-5.05, -1.75, 29.02], [-2.14, -8.01, 28.87], [-2.23, -0.72, 28.88], [-4.12, -3.84, 27.65], [-4.14, -11.33, 27.47], [-4.07, -7.46, 27.04], [-4.18, -0.17, 27.0], [-5.54, -2.51, 24.2], [-5.44, -9.76, 24.1], [-2.33, -0.8, 23.64], [-2.27, -8.32, 23.52], [-3.58, -3.03, 22.31], [-3.53, -10.35, 22.27], [-6.39, -4.08, 22.21], [-3.18, 1.52, 22.17], [-4.47, -8.23, 20.88], [-4.47, -0.82, 20.7], [-4.48, -4.63, 20.41], [-1.24, 0.84, 20.35]], "largest_force_eV_per_A": 0.073}, "notes_on_the_results": {"warnings": ["TaIrTe₄ has few states at its Fermi level, which its faces, strain or doping can therefore move, and it's calculated without spin–orbit coupling."]}, "run_times": ["structure search with the learned potential PET-MAD and D3 (198 atoms): 262 s on 16 vCPUs (AMD EPYC).", "r²SCAN+rVV10 relaxation of a slab in our DFT code, 3 runs (72 to 198 atoms): 51 to 1,238 s each on 16 vCPUs (AMD EPYC).", "r²SCAN+rVV10 single point of a slab in our DFT code (198 atoms): 503 s on 60 vCPUs (Intel Xeon).", "r²SCAN+rVV10 single point of a slab in our DFT code, 2 runs (72 to 126 atoms): 91 to 234 s each on 16 vCPUs (AMD EPYC)."]}